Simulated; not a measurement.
{"formula": "Rb2Zr3OF12", "space_group": "R-3m", "property": "phonon spectrum", "method": {"name": "harmonic phonons by finite displacements in r²SCAN", "program": "The DFT code for the forces and phonopy 4.13 for the interpolation, with our own scripts for the force constants and sums", "known_error": "In our tests of r²SCAN on insulators without moments, the highest optical frequency at Γ, without any longitudinal shift, was typically 1.3% from the measured one (91 crystals) and the entropy at 298 K 1.2% (62), with nine in ten within about 6 and 4%, but one soft polar mode was 30% too low."}, "notes": ["The force constants are from frozen waves at 4 distinct wavevectors, on a superlattice that is at least 15 Å across.", "The LO–TO splitting is from Born charges and ε∞ found by perturbation theory with r²SCAN.", "The optical frequencies at Γ are without the shift of the longitudinal modes.", "The sums over the modes are given whether or not the crystal survives to each temperature, and leave out anharmonicity and thermal expansion.", "An instability between the calculated wavevectors could be missed, as could a weak one to a uniform strain.", "The Debye temperature is that of a Debye spectrum with the same mean frequency, and can lie far from the usual one, which rests on the sound waves.", "The dispersion's lines are in the reciprocal axes of the conventional cell, and run from Γ up to the wave that doubles the primitive cell. A point with * is interpolated, which is least sure for the lowest branches, and can make a real mode imaginary. At ζ = 0 the longitudinal modes have their shift for that direction. Only the lowest and the highest modes are listed, and … stands for the rest.", "Wavevectors q are in the reciprocal axes of the conventional cell.", "The remaining notes are on the crystal's structure and ground state.", "The gap of a halide in r²SCAN is typically 25 to 35% too narrow, by our tests."], "values": {"has_imaginary_modes": false, "highest_frequency_cm-1": 683, "optical_frequencies_at_gamma_cm-1": [45, 53, 53, 58, 58, 71, 71, 78, 83, 83, 88, 101, 112, 112, 115, 115, 116, 121, 121, 124, 137, 143, 143, 150, 150, 150, 164, 164, 169, 169, 173, 173, 179, 180, 192, 192, 194, 194, 206, 206, 214, 219, 219, 222, 227, 239, 239, 247, 247, 250, 250, 260, 260, 276, 281, 281, 288, 290, 290, 295, 299, 313, 314, 315, 315, 330, 330, 332, 335, 337, 337, 339, 349, 365, 365, 377, 377, 380, 383, 398, 398, 399, 412, 413, 419, 423, 423, 434, 434, 462, 462, 470, 508, 508, 512, 512, 516, 516, 530, 531, 590, 655, 655, 661, 661], "highest_longitudinal_frequency_at_gamma_cm-1": 679, "frequencies_at_zone_boundary_cm-1": {"q = (0, 0, 3/2)": [29, 29, 43, 46, 46, 52, 56, 56, 65, 65, 79, 86, 86, 90, 102, 113, 113, 115, 119, 119, 121, 121, 125, 139, 142, 142, 150, 150, 150, 164, 164, 169, 169, 171, 175, 175, 182, 191, 191, 194, 194, 206, 206, 218, 218, 220, 226, 228, 239, 239, 247, 247, 250, 250, 259, 259, 271, 280, 280, 288, 292, 292, 295, 301, 313, 315, 315, 328, 330, 330, 333, 334, 337, 337, 341, 349, 366, 366, 377, 377, 383, 384, 396, 398, 398, 412, 415, 419, 423, 423, 436, 436, 458, 458, 508, 508, 508, 508, 520, 520, 523, 530, 599, 599, 655, 655, 661, 661], "q = (1/2, 0, 1/2)": [40, 52, 53, 57, 57, 61, 67, 72, 76, 77, 81, 83, 90, 96, 98, 100, 113, 119, 121, 122, 123, 137, 138, 144, 144, 148, 152, 155, 158, 172, 172, 174, 176, 178, 182, 184, 189, 198, 199, 206, 206, 213, 213, 213, 219, 221, 221, 228, 230, 232, 234, 242, 251, 253, 255, 258, 276, 277, 283, 285, 290, 291, 293, 303, 305, 310, 311, 317, 323, 331, 334, 335, 345, 347, 354, 355, 360, 363, 375, 377, 379, 379, 395, 400, 403, 405, 407, 408, 417, 434, 436, 456, 465, 475, 503, 508, 512, 514, 514, 515, 521, 530, 561, 576, 658, 666, 674, 679], "q = (0, 1/2, 1)": [40, 50, 51, 52, 56, 65, 68, 75, 76, 80, 81, 90, 91, 93, 94, 98, 109, 119, 121, 122, 123, 138, 140, 143, 147, 152, 153, 154, 155, 170, 170, 173, 175, 179, 183, 183, 185, 198, 198, 206, 206, 213, 214, 216, 218, 221, 221, 229, 229, 232, 233, 242, 250, 252, 255, 257, 276, 277, 284, 284, 291, 292, 292, 302, 307, 308, 311, 324, 324, 325, 332, 337, 343, 347, 355, 358, 363, 364, 375, 377, 379, 380, 395, 400, 402, 405, 407, 408, 413, 421, 440, 457, 459, 491, 503, 504, 507, 508, 520, 521, 523, 532, 563, 572, 658, 666, 671, 683]}, "dispersion_cm-1": {"(ζ, 0, 0)": {"ζ = 0": [0, 0, 0, 45, 53, 57, 58, 58, 71, 71, 78, 83, 84, 88, 101, 112, 114, 115, 115, 116, "…", 547, 590, 655, 661, 661, 679], "ζ = 3/4*": [37, 44, 45, 51, 57, 57, 61, 71, 78, 79, 80, 88, 88, 90, 100, "…", 585, 656, 663, 668, 672], "ζ = 3/2": [40, 50, 51, 52, 55, 65, 68, 75, 76, 80, 81, 90, 91, 93, 94, "…", 572, 658, 666, 671, 683]}, "(ζ, ζ, 0)": {"ζ = 0": [0, 0, 0, 45, 53, 57, 58, 58, 71, 71, 78, 83, 84, 88, 101, 112, 114, 115, 115, 116, "…", 547, 590, 655, 661, 661, 679], "ζ = 1/3*": [40, 53, 54, 55, 58, 66, 72, 75, 79, 80, 82, 90, 92, 98, 98, "…", 569, 663, 669, 671, 677], "ζ = 1/2": [40, 50, 51, 52, 55, 65, 68, 75, 76, 80, 81, 90, 91, 93, 94, "…", 572, 658, 666, 671, 683]}, "(0, 0, ζ)": {"ζ = 0": [0, 0, 0, 47, 53, 53, 58, 58, 71, 71, 79, 83, 83, 88, 112, 112, 115, 115, 116, 121, 121, 121, 124, 137, "…", 530, 590, 607, 655, 655, 661, 661], "ζ = 3/4*": [18, 18, 33, 46, 50, 50, 57, 57, 68, 68, 79, 85, 85, 89, 112, 112, 113, 115, 116, 116, 122, 122, 124, "…", 530, 592, 605, 655, 655, 661, 661], "ζ = 3/2": [29, 29, 43, 46, 46, 52, 56, 56, 65, 65, 79, 86, 86, 90, 102, 113, 113, 115, 119, 119, 121, 121, 125, "…", 530, 599, 599, 655, 655, 661, 661]}}, "density_of_states": {"bin_width_cm-1": 40, "percent_of_modes": [1, 8, 8, 9, 10, 10, 7, 9, 8, 7, 7, 2, 6, 2, 1, 0, 3, 0]}, "mean_frequency_cm-1": 279, "mean_frequency_by_element_cm-1": {"Rb": 83, "Zr": 245, "O": 498, "F": 302}, "debye_temperature_of_the_mean_frequency_K": 535, "widest_gap_cm-1": 48, "branch_groups": [{"branches": 56, "range_cm-1": [0, 264], "kinetic_energy_percent": {"F": 55, "Zr": 21, "Rb": 21}}, {"branches": 48, "range_cm-1": [271, 607], "kinetic_energy_percent": {"F": 84, "Zr": 12}}, {"branches": 4, "range_cm-1": [655, 683], "kinetic_energy_percent": {"O": 75, "F": 21}}], "zero_point_energy_meV_per_atom": 51.9, "vibrational_free_energy_meV_per_atom": {"50 K": 52, "100 K": 49, "200 K": 37, "298 K": 15, "600 K": -89, "1000 K": -284}, "vibrational_entropy_J_per_K_mol_atoms": {"50 K": 2.3, "100 K": 7.1, "200 K": 16.8, "298 K": 24.6, "600 K": 40.4, "1000 K": 52.8}, "isochoric_heat_capacity_J_per_K_mol_atoms": {"50 K": 4.3, "100 K": 10.2, "200 K": 17.7, "298 K": 20.9, "600 K": 23.8, "1000 K": 24.5}, "isochoric_specific_heat_at_298_K_J_per_g_K": 0.547, "mean_on_site_force_constant_N_per_m": {"Rb": 43, "Zr": 424, "O": 268, "F": 122}, "rms_displacement_along_one_axis_at_298_K_Å": {"Rb": 0.141, "Zr": 0.071, "O": 0.082, "F": 0.107}, "rms_displacement_along_one_axis_at_0_K_Å": {"Rb": 0.053, "Zr": 0.033, "O": 0.053, "F": 0.062}, "rms_displacement_by_axis_at_298_K_Å": {"Rb": {"c": 0.15, "perpendicular to c": 0.136}, "Zr": {"c": 0.079, "perpendicular to c": 0.066}, "O": {"c": 0.103, "perpendicular to c": 0.069}, "F": {"c": 0.11, "perpendicular to c": 0.106}}}, "structure": {"cell": {"a": 7.741, "c": 29.829}, "sites": [["Rb", "3a", 0, 0, 0], ["Rb", "3b", 0, 0, 0.5], ["Rb", "6c", 0, 0, 0.1371], ["Zr", "18h", 0.151, 0.849, 0.273], ["O", "6c", 0, 0, 0.2876], ["F", "18f", 0.3513, 0, 0], ["F", "18h", 0.1119, 0.8881, 0.5944], ["F", "18h", 0.1439, 0.8561, 0.2065], ["F", "18h", 0.1636, 0.8364, 0.9257]], "relaxed_in": "r²SCAN", "starting_structure": "a measured one from the Crystallography Open Database"}, "ground_state": {"method": "r²SCAN", "program": "dft", "energy_above_hull_meV_per_atom": 0, "magnetic_order": "none"}, "notes_on_the_results": {"notes": ["The zone's boundary is listed only where a wave doubles the cell. The softest mode there has 48% of its kinetic energy on Zr and 40% on F, and moves the atoms mostly perpendicular to c."]}, "run_times": {"this_property": ["r²SCAN single point (36 atoms, 32 k-points): 32 s on 4 vCPUs (AMD EPYC).", "r²SCAN single point, 105 runs: from 13 s (36 atoms, 32 k-points) to 45 s (72 atoms, 16 k-points) on 16 vCPUs, summing to 48 min.", "r²SCAN DFPT permittivity and Born charges with their ground state (36 atoms, 25 k-points, further k-points of its own for the field's response): 25 s on 16 vCPUs (AMD EPYC).", "phonopy, phonon spectrum and thermal properties from given force constants (36 atoms): 10 s on 4 vCPUs (AMD EPYC).", "phonopy, phonon density of states from given force constants (36 atoms): 4 s on 4 vCPUs (AMD EPYC).", "phonopy, phonon dispersion from given force constants (36 atoms): 2 s on 4 vCPUs (AMD EPYC).", "Together these used 13 vCPU-hours."]}}